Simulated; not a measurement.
{"formula": "Fe2Co2NiIrAl2", "space_group": "P-4m2", "property": "magnetocrystalline anisotropy and orbital moments", "method": {"name": "r²SCAN with spin–orbit coupling, in the projected form, by second variation, summed by tetrahedra, without the spins' canting", "program": "dft", "known_error": "On 20 ferromagnetic metals in our tests, given their measured structures and orders, it had the measured easy direction for 16 and the anisotropy constant within a factor of two for 10, but another order can reverse its sign. r²SCAN has no unique form for spins that can tilt. On 60 random magnets with small cells, in the DFT code but with smearing, older PAW data and coarser k-meshes, the spin–orbit part in its multicollinear form, which we trust less, differed from the projected form's by a median of 21%, and had the other sign for 6."}, "notes": ["With so heavy an element, second variation can be a third off a self-consistent result.", "The anisotropy is for 0 K, and includes the dipolar energy. We haven't tested the orbital moments against measurements.", "An element's sites are numbered as they come in the structure.", "The remaining notes are on the crystal's structure and ground state.", "r²SCAN puts the magnetic metals Cr, Fe and Co too low in energy beside many of their compounds, so one that has been made can seem unstable, most of all where that element is among its competing phases.", "r²SCAN can give a metal moments that are too large, or that the real one lacks, and can choose the wrong order."], "values": {"anisotropy_constant_MJ_per_m3": -0.65, "anisotropy_energy_meV_per_magnetic_atom": -0.079, "easy_plane_at_right_angles_to": "c", "direction_is_clear_of_the_k_point_error": true, "field_that_turns_it_out_of_the_plane_T": 1.3, "spin_magnetisation_T": 1.25, "orbital_moments_μB": {"spins along c": {"Fe": 0.065, "Co1": 0.046, "Co2": 0.039, "Ni": 0.031, "Ir": 0.06, "Al": -0.003}, "spins along [110]": {"Fe": 0.061, "Co1": 0.037, "Co2": 0.052, "Ni": 0.039, "Ir": 0.058, "Al": -0.002}}}, "structure": {"cell": {"a": 4.105, "c": 5.802}, "sites": [["Fe", "2g", 0, 0.5, 0.2416], ["Co", "1a", 0, 0, 0], ["Co", "1c", 0.5, 0.5, 0.5], ["Ni", "1b", 0.5, 0.5, 0], ["Ir", "1d", 0, 0, 0.5], ["Al", "2g", 0, 0.5, 0.7557]], "relaxed_in": "r²SCAN", "starting_structure": "a calculated one from the Open Quantum Materials Database"}, "ground_state": {"method": "r²SCAN", "program": "dft", "energy_above_hull_meV_per_atom": 79, "magnetic_order": "ferromagnetic"}, "notes_on_the_results": {"notes": ["Spin–orbit coupling is added to the collinear state by second variation. In r²SCAN the spin moments within atomic spheres are Fe 3.18, Co1 1.67, Co2 1.73, Ni 0.71, Ir 0.50, Al −0.04 μB. The magnetic atoms are taken to be those of Fe, Co1, Co2 and Ni.", "The spins lie in the plane at right angles to c. Along c they cost 0.079 meV per magnetic atom more, so K = −0.65 MJ/m³, to within about 0.17 from the k-points and how they are summed.", "In meV per magnetic atom, the energy along [110] less that along c is made of −0.062 from spin–orbit coupling in second variation with smearing, −0.017 from removing the smearing and +0.000 from the dipolar fields between the atoms (without a sample's shape). Half the change in each element's spin–orbit energy is Fe +0.028, Co −0.006, Ni −0.011, Ir −0.022, Al +0.000. That splits what two elements cause together equally between them, and would add up to the first part if second order were exact. Here the shares add up to −0.012, which is far from it, so they are at best a rough guide to which element causes the anisotropy.", "Orbital moments are means over a site's atoms, projected on orthogonalised (Löwdin) atomic orbitals, in second variation, and positive where parallel to the atom's spin.", "As a magnet it has no easy axis, and so no magnetic hardness.", "The dipolar part is summed over the spin density of the run without spin–orbit coupling. It leaves out each atom's field on itself, taking an atom to be all the points that lie nearest to it.", "In its projected form, r²SCAN sees the spin density only along the direction that is being tested, so a tilt of the spins away from that direction has no exchange field. Symmetry lets the spins cant when they lie along some of these directions. The projected form leaves out the energy of that canting, which can exceed the whole anisotropy, and reverse its sign.", "By the DFT code's own check, second variation's spin–orbit part may be off even in sign, through terms of higher order in the coupling or too coarse a k-mesh.", "The finest k-mesh has 15,309 points. The directions' energies are summed on it by tetrahedra, which have no smearing but converge more slowly with the k-mesh. The density, the spin and orbital moments and the elements' shares have a Gaussian smearing of 0.1 eV. The PAW data and the cutoff, of 627 eV, are the defaults of the DFT code."]}, "run_times": {"this_property": ["r²SCAN single point (8 atoms, 567 k-points, spin-polarised): 46 s on 4 vCPUs (Intel Xeon).", "NumPy and SciPy, dipolar sum over the spin density: 5 s on 4 vCPUs (Intel Xeon).", "r²SCAN single point with force-theorem magnetic anisotropy, continued from the converged state, 2 runs (8 atoms, 567 k-points, spin-polarised): 6.2 min (4,536-point k-mesh for the non-self-consistent bands) and 13 min (15,309-point k-mesh for the non-self-consistent bands) on 4 vCPUs (Intel Xeon).", "Together these used 79 vCPU-minutes."]}}